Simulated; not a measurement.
{"material": "amorphous Sb₂₇In₉Se₅₄S₁₀", "family": "infrared chalcogenide glasses", "design": {"base": "Se", "second": "S", "second_percent": 10, "third": "Sb", "third_percent": 27, "fourth": "In", "fourth_percent": 9}, "nominal_atomic_percent": {"In": 9.0, "S": 10.0, "Sb": 27.0, "Se": 54.0}, "method": "One cell of this glass. A learned potential (a NEP) made a melt of about 100 atoms at 1400 K. The DFT code then cooled it on r²SCAN+rVV10's own forces, from 1200 to 300 K at 14 K/ps under 0.3 GPa, at Γ, with large-core PAW datasets, a cutoff of 300 eV, a smearing of 0.15 eV, steps of 7 fs and a loose convergence of the electrons. It then relaxed the atoms and the volume at 0 K, with its usual datasets. One cell's values scatter about the glass's. The load was chosen to bring six trial glasses near their measured densities when a learned potential cooled them. So fast a quench leaves more disorder than a real glass has, and the composition may really crystallise or unmix. The DFT code calculated the cells in r²SCAN+rVV10 at Γ, without spin. A cell counts as relaxed if no force is over 0.15 eV/Å. A learned potential proposes how the ions follow a strain or a field, and directions in which it slides are pinned. That can leave one cell's modulus a fifth too high. The moduli are Voigt's averages, an upper bound. Neighbours are counted within 0.4 Å of the sum of their covalent radii but not across four-membered rings, and their means are over the atoms. The mean bond length averages each kind of bond's median. The formation energy is from the elements' crystals, in the same build and at the same cutoff but on their own k-meshes, with no correction. The electrons' responses are plain r²SCAN's. ε∞ and the Born charges are by perturbation theory, on a shifted 2×2×2 mesh. The spectrum is the DFT code's, of independent electrons on a 2×2×2 mesh, with the empty bands raised by HSE06's shift. Tauc's line is fitted where α is 100,000 to 400,000 per cm. The index is at 1550 nm, from that spectrum alone. The index leaves out the defects' absorption, below the Tauc gap or under 0.25 eV in r²SCAN. From that cut up to the foot of the range of Tauc's fit, or to 0.2 eV above the cut if that is higher, ε₂ is capped by a curve of Tauc's form, (1 − cut/E)², which is scaled to meet the spectrum there, so that ε₂ falls to zero with no step. That shape is a choice. The cut, and the share of ε₂ that the cap keeps, are the whole glass's. A nearly gapless cell's index can be a fifth from the others'. In plain r²SCAN this cell's gap is 1.50 eV at Γ, but 1.40 eV on the spectrum's mesh, so a gap at Γ overstates its band gap.", "check_against_measurements": "None of these values has been checked against measurements.", "atoms_in_the_cell": {"In": 9, "S": 10, "Sb": 27, "Se": 54}, "density_g_per_cm3": 4.891, "youngs_modulus_gpa": null, "mean_coordination": 2.64, "mean_bond_length_angstrom": 2.588, "formation_energy_ev_per_atom": -0.256, "static_dielectric_constant": 16.962, "refractive_index": 2.871, "tauc_gap_ev": 1.669, "bulk_modulus_gpa": null, "shear_modulus_gpa": null, "electronic_dielectric_constant": 8.419, "hse06_gap_between_levels_at_gamma_ev": 1.956, "failures": [], "structure_relaxed_by_dft": {"cubic_cell_side_angstrom": 14.46, "positions_angstrom": {"In": [[9.868, 0.36, 13.483], [1.268, 0.145, 8.206], [10.397, 10.82, 3.743], [4.798, 13.251, 9.043], [9.277, 4.426, 8.535], [11.915, 7.245, 3.822], [11.706, 14.244, 2.72], [4.768, 6.929, 2.002], [2.124, 2.172, 12.086]], "S": [[12.339, 11.352, 5.204], [13.327, 10.286, 1.869], [14.182, 13.731, 2.96], [10.457, 10.216, 12.638], [4.685, 11.517, 14.224], [13.014, 8.013, 7.831], [6.417, 14.015, 5.364], [8.759, 6.859, 8.83], [5.875, 3.239, 4.357], [9.014, 0.544, 11.086]], "Sb": [[12.97, 5.616, 7.297], [10.895, 2.702, 5.127], [12.637, 11.566, 8.523], [3.855, 5.443, 5.649], [4.951, 13.711, 13.011], [7.073, 1.88, 11.554], [8.357, 9.638, 13.792], [4.721, 11.872, 2.213], [9.135, 11.284, 10.743], [6.75, 7.562, 7.693], [11.564, 8.226, 9.773], [7.84, 4.791, 4.372], [3.588, 9.21, 7.581], [4.548, 1.013, 5.754], [0.803, 6.968, 2.07], [13.935, 0.846, 14.374], [5.354, 3.337, 1.915], [7.788, 14.03, 7.428], [2.421, 9.466, 13.876], [11.84, 7.801, 0.02], [0.749, 0.988, 4.469], [1.533, 9.556, 10.588], [6.677, 10.274, 5.15], [2.989, 5.897, 9.776], [12.351, 0.53, 10.417], [14.374, 11.095, 3.964], [9.622, 5.96, 12.021]], "Se": [[10.648, 12.153, 1.402], [3.228, 4.805, 2.091], [0.812, 7.048, 10.586], [3.361, 12.92, 11.133], [6.093, 6.294, 12.496], [11.767, 4.451, 9.273], [12.23, 6.23, 12.444], [4.125, 8.834, 10.058], [3.864, 0.627, 3.146], [8.728, 11.794, 5.419], [14.308, 8.228, 4.293], [6.722, 10.235, 2.526], [5.86, 14.237, 2.107], [1.418, 3.923, 8.837], [14.038, 2.473, 12.344], [5.336, 7.941, 14.029], [9.94, 8.512, 2.799], [13.07, 10.179, 10.779], [3.263, 0.924, 14.051], [8.097, 8.155, 5.566], [4.555, 7.636, 4.556], [2.856, 8.984, 1.944], [9.195, 7.11, 14.371], [2.282, 6.911, 7.266], [5.053, 4.3, 13.141], [10.937, 13.461, 8.79], [3.144, 13.326, 6.914], [14.438, 13.371, 10.067], [1.437, 11.874, 14.377], [8.701, 2.85, 6.58], [10.172, 10.091, 8.538], [12.626, 5.867, 1.683], [10.917, 5.881, 5.768], [0.38, 7.764, 14.096], [6.026, 1.09, 8.713], [11.974, 13.535, 12.493], [8.622, 13.145, 0.637], [9.638, 3.54, 3.006], [5.784, 5.139, 7.395], [7.473, 4.124, 10.406], [2.754, 2.067, 9.492], [8.238, 2.683, 13.915], [2.784, 4.726, 12.575], [13.868, 0.987, 6.649], [13.935, 2.956, 3.405], [11.591, 1.606, 0.841], [7.239, 9.609, 11.47], [0.608, 2.827, 1.346], [6.838, 11.775, 8.497], [7.02, 5.419, 1.858], [10.257, 3.805, 13.276], [10.377, 0.186, 4.813], [13.589, 11.605, 0.101], [1.374, 10.433, 8.134]]}}, "notes_on_the_results": {"why_null": "Values of youngs_modulus_gpa, bulk_modulus_gpa and shear_modulus_gpa that aren't known to be sound are left out."}, "run_times": ["melt and quench on a learned NEP in LAMMPS, and an anneal on PET-MAD-S 1.6, of which only 4 hot melts are used here, 6 runs (100 atoms): 934 to 1,759 s each on 4 vCPUs (AMD EPYC).", "r²SCAN+rVV10 dynamics in the DFT code, for one of a quench's four stages, 16 runs (100 atoms): 276 to 426 s each on one H100.", "r²SCAN+rVV10 relaxation, 4 runs (100 atoms): 87 to 178 s each on 8 vCPUs (Intel Xeon).", "r²SCAN optical spectrum and HSE06 levels in the DFT code, 4 runs (100 atoms): 294 to 357 s each on 16 vCPUs (Intel Xeon).", "r²SCAN+rVV10 elastic constants in the DFT code, with the ions' moves proposed by the learned potential PET-MAD-S 1.6, 4 runs (100 atoms): 165 to 339 s each on 16 vCPUs (AMD EPYC).", "r²SCAN response to a field in the DFT code, 4 runs (100 atoms): 21 to 35 s each on one H100.", "r²SCAN+rVV10 force constants in the DFT code, along moves proposed by the learned potential PET-MAD-S 1.6, 4 runs (100 atoms): 97 to 196 s each on 16 vCPUs (AMD EPYC)."]}